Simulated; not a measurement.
{"formula": "Ag2HgGeS4", "space_group": "I-42m", "property": "surface energy and band edges", "of": {"face": "(1 1 2)", "terminations": ["half a plane of S, with Ag2HgGe at 2.23 Å beneath it as cut", "half a plane of S, with 3 S at 0.31 Å beneath it as cut"]}, "method": {"name": "r²SCAN on a slab", "program": "dft"}, "notes": ["The cut leaves half of one plane on each side, and a face that ends in a whole plane can have very different values.", "The cut breaks 5.3 Ag–S (2.54 Å), 2.7 Hg–S (2.59 Å) and 0.9 Ge–S (2.24 Å) bonds per nm², for the two new faces together.", "The slab's two sides differ, so its energy and stress are their means, and any pair of numbers is in the order of the terminations.", "The slab is bare and stoichiometric. A learned potential (PET-OMat) chose its cut.", "The values leave out spin–orbit coupling.", "The remaining notes are on the crystal's structure and ground state.", "r²SCAN puts Cu's and Ag's filled d levels too high, so such a compound's gap is typically 0.6 to 1.1 eV too narrow, and can close."], "caution": "Some of these results are doubtful; see the notes after them.", "structure": {"cell": {"a": 5.627, "c": 11.701}, "sites": [["Ag", "4d", 0, 0.5, 0.25], ["Hg", "2a", 0, 0, 0], ["Ge", "2b", 0, 0, 0.5], ["S", "8i", 0.2232, 0.2232, 0.3837]], "relaxed_in": "r²SCAN", "starting_structure": "a calculated one from the Alexandria database", "slab": {"atoms": 96, "thickness_A": 19.7, "surface_cell": {"a": 7.96, "b": 14.15, "gamma": 90.0}}}, "values": {"mean_surface_energy_J_per_m2": null, "ionisation_energy_eV": null, "electron_affinity_eV": null}, "ground_state": {"method": "r²SCAN", "program": "dft", "energy_above_hull_meV_per_atom": 11, "magnetic_order": "none"}, "notes_on_the_results": {"notes": ["As cut, the slab seems to have an electric field inside, from a polar cut or from charge that passes between its sides, and it wasn't relaxed. Another termination of this face needn't have one. Such a field tilts a slab's levels, and makes its energy depend on its thickness. So its figures are unreliable, and none is given as a value.", "The remaining notes are on the crystal's structure and ground state.", "The crystal lies 11 meV per atom above another structure of this formula, one from the Materials Project in space group Pc."], "on_the_method": {"known_error": "None applies, since it gives no value."}}, "run_times": {"this_property": ["The learned potential PET-OMat, first guess at the structure, which DFT may not use (8 atoms): 11 s on 4 vCPUs (AMD EPYC).", "The learned potential PET-OMat, screening and relaxations of candidate slabs, 3 runs (at most 128 atoms): from 48 s (1 face) to 4.7 min (13 faces) on 16 vCPUs (Intel Xeon), summing to 6.9 min.", "r²SCAN relaxation in a fixed cell, 8 runs (cell with vacuum): from 18 s (24 atoms, 16 k-points, 4 steps) to 2.8 min (64 atoms, 12 k-points, 7 steps) on 16 vCPUs (AMD EPYC), summing to 10 min.", "r²SCAN single point, 9 runs: from 18 s (8 atoms, 150 k-points) to 2.5 min (8 atoms, 1,120 k-points) on 4 vCPUs (AMD EPYC), summing to 7.7 min.", "r²SCAN single point, 17 runs: from 19 s (48 atoms, 6 k-points, cell with vacuum) to 4.2 min (96 atoms, 28 k-points, cell with vacuum) on 16 vCPUs (AMD EPYC), summing to 22 min.", "r²SCAN single point with band energies, 4 runs (cell with vacuum): from 34 s (32 atoms, 25 k-points, bands at 28 k-points) to 2.1 min (64 atoms, 15 k-points, bands at 18 k-points) on 16 vCPUs (AMD EPYC), summing to 6.2 min.", "r²SCAN single point with band energies, 2 runs (8 atoms, bands at 1 k-point): 8 s (75 k-points) and 10 s (5×5×5 k-mesh) on 4 vCPUs (AMD EPYC).", "HSE06 single point with band energies (8 atoms, 75 k-points, bands at 3 k-points): 23 s on 16 vCPUs (AMD EPYC).", "HSE06 single point, 4 runs (cell with vacuum): from 45 s (24 atoms, 9 k-points) to 3.1 min (48 atoms, 6 k-points) on 16 vCPUs (AMD EPYC), summing to 8.5 min.", "Together these used 15 vCPU-hours.", "These runs were for 5 cuts of its faces together."]}}